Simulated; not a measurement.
{"formula": "ScAsS3", "space_group": "Pnma", "property": "spin–orbit splittings at the band edges", "method": {"name": "r²SCAN with spin–orbit coupling", "program": "dft", "known_error": "In our tests on 11 semiconductors with no atom heavier than tellurium, r²SCAN's split-off energies were typically 5% under the measured ones (in Carrier and Wei, arXiv:cond-mat/0403409), while its gaps are usually too narrow, and its spin splittings have had only one test against measurement (Sakano et al., arXiv:1205.3005)."}, "notes": ["The bands, and so the gap, were made self-consistent with spin–orbit coupling, with no atom moved.", "The crystal has an inversion, which with time reversal keeps every level twofold, so no band's spins are split.", "Coordinates of k are in the reciprocal axes of the conventional cell."], "caution": "The crystal's structure or ground state is in some doubt; see the notes after the results.", "structure": {"cell": {"a": 9.532, "b": 3.614, "c": 12.888}, "sites": [["Sc", "4c", 0.1503, 0.25, 0.0364], ["As", "4c", 0.0607, 0.25, 0.639], ["S", "4c", 0.1624, 0.25, 0.478], ["S", "4c", 0.304, 0.25, 0.2062], ["S", "4c", 0.4926, 0.25, 0.6183]], "relaxed_in": "r²SCAN+rVV10", "starting_structure": "a calculated one from the Alexandria database"}, "values": {"r²SCAN_gap_without_the_coupling_eV": 1.06, "r²SCAN_gap_with_the_coupling_eV": 1.05, "valence_top_at": "near k = (0, 0, 0.45)", "conduction_bottom_at": "near k = (0.05, 0, 0)", "valence_spin_splitting_meV": 0, "valence_spin_splitting_coefficient_α_eV_Å": 0, "conduction_spin_splitting_meV": 0, "conduction_spin_splitting_coefficient_α_eV_Å": 0}, "ground_state": {"method": "r²SCAN+rVV10", "program": "dft", "energy_above_hull_meV_per_atom": 48, "magnetic_order": "none"}, "notes_on_the_results": {"notes": ["Without the coupling, neither edge is a threefold level that lies clear of the other bands, so no split-off energy is given.", "The remaining notes are on the crystal's structure and ground state.", "At its size, the gap in r²SCAN+rVV10 is typically 20 to 40% too narrow, by our tests, and can be under half the real one."]}, "run_times": {"this_property": ["r²SCAN single point, 2 runs (20 atoms): 9 s (20 k-points) and 23 s (84 k-points) on 4 vCPUs (AMD EPYC).", "r²SCAN single point with band energies (20 atoms, 20 k-points, bands at 66 k-points): 12 s on 16 vCPUs (AMD EPYC).", "r²SCAN single point with band energies, 4 runs (20 atoms, 20 k-points): from 13 s (bands at 5 k-points) to 18 s (bands at 17 k-points) on 4 vCPUs (AMD EPYC), summing to 60 s.", "r²SCAN+SOC single point with band energies (20 atoms, 20 k-points, with a search for the band edges): 5.7 min on 16 vCPUs (AMD EPYC).", "Together these used 1.7 vCPU-hours."]}}